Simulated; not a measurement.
{"formula": "Sr2Rh3Bi4", "space_group": "Fmmm", "property": "orbital make-up of the electronic states", "method": {"name": "r²SCAN+rVV10, with Löwdin's projections of the states", "program": "our DFT code", "known_error": "In our tests on 61 crystals, our DFT code and VASP agreed within 0.05 eV on a centre and 1 point on a share nine times in ten, but another choice of orbitals often changes a share by 10 to 60% of itself, and typically moves a centre by 0.1 eV, or by 0.3 for an early metal's d and 0.7 for a metal's p."}, "notes": ["Our DFT code projects the states on free atoms' orbitals, made orthogonal by Löwdin's method, and our own script averages over energy, so counts and shares are approximate.", "A shell's centre is the mean energy of the middle 80% of its filled states, over all its element's atoms, and its marks are the means around their 10% and 90% points. Its count includes its share of the bonds, so a formally empty shell has one too.", "Energies are from the Fermi level, and states are counted down to −12 eV, or −17 for Bi 6s and Bi 6p. A shell may have gaps between its marks, so its centre is a mean and needn't be a level. Weight in a distant band can pull a mark far out, and the centre too.", "Densities of states are of both spins, and are converged to about 5%, except beside narrow peaks and in dips. Those at the Fermi level are averaged over about 0.1 eV, so beside a steep edge they take in its tail.", "The rest of the states lies in shells that aren't named, such as most elements' outer s, or in no orbital, as between the atoms. Most metals' empty p shells aren't projected on, so their neighbours' counts and shares take in part of that weight.", "The empty d shell of Sr is projected on for the shares, and not for the counts.", "The d shell of Sr is wide enough to take in part of the neighbours' states, so its weight at the Fermi level can be too high.", "These states are calculated without spin–orbit coupling, which would split Bi 6p.", "The remaining notes are on the crystal's structure and ground state.", "The magnetic orders were compared without spin–orbit coupling, which is strong on Rh, and can change which is lowest."], "caution": "The crystal's structure or ground state is in some doubt; see the notes after the results.", "values": {"filled_shells": {"Rh 4d": {"electrons_per_atom": 8.5, "centre_eV": -2.38, "lower_mark_eV": -4.1, "upper_mark_eV": -1.1}, "Bi 6s": {"electrons_per_atom": 1.8, "centre_eV": -11.29, "lower_mark_eV": -12.4, "upper_mark_eV": -6.5}, "Bi 6p": {"electrons_per_atom": 3.5, "centre_eV": -3.12, "lower_mark_eV": -5.1, "upper_mark_eV": -0.7}}, "states_at_the_fermi_level_per_eV_per_atom": 0.4, "mean_states_per_eV_per_atom_in_ranges_from_the_fermi_level": {"−1.5 to 0 eV": 0.73, "−0.3 to 0 eV": 0.39, "0 to 0.3 eV": 0.56, "0 to 1.5 eV": 0.54}, "shares_at_the_fermi_level_percent": {"Rh 4d": 49, "Bi 6p": 35, "Sr 4d": 9, "Bi 6s": 2, "the rest": 4}, "states_at_the_fermi_level_per_eV_per_atom_of_its_element": {"Sr 4d": 0.16, "Rh 4d": 0.6, "Bi 6s": 0.019, "Bi 6p": 0.32}}, "structure": {"cell": {"a": 6.037, "b": 10.732, "c": 14.04}, "sites": [["Sr", "8i", 0, 0, 0.3757], ["Rh", "4a", 0, 0, 0], ["Rh", "8e", 0.25, 0.25, 0], ["Bi", "16m", 0, 0.1616, 0.1474]], "relaxed_in": "r²SCAN+rVV10", "starting_structure": "a calculated one from the Alexandria database"}, "ground_state": {"method": "r²SCAN+rVV10", "program": "our DFT code", "energy_above_hull_meV_per_atom": 51, "magnetic_order": "ferromagnetic", "kind_of_order_is_decided_in_this_method": false}, "notes_on_the_results": {"notes": ["Within 1.5 eV of the Fermi level the density of states, per eV and atom and averaged over about 0.1 eV, is highest (1.54) at −1.40 eV. Within 1.5 eV of the Fermi level it is lowest (0.39) at −0.75 eV.", "The remaining notes are on the crystal's structure and ground state.", "The magnetic order is undecided, since the lowest states are too close to rank with confidence. DFT often gives a metal weak moments that the real one lacks, so this one's may not be real."]}, "run_times": {"this_property": ["Our DFT code, r²SCAN+rVV10 single point with density of states, 2 runs (9 atoms, 7×7×7 k-mesh, 13×13×13 k-mesh for the density of states, spin-polarised): 79 to 85 s each on 16 vCPUs (AMD EPYC).", "Of these, the runs added for the analysis of the shells (methods run: r²SCAN+rVV10) used 23 vCPU-minutes.", "Of these, the runs added for the analysis of the Fermi level (methods run: r²SCAN+rVV10) used 21 vCPU-minutes.", "A calculation may also rest on runs that weren't added for it."]}}